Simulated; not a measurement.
{"formula": "CrRuP", "space_group": "P-62m", "property": "band gap", "method": {"name": "HSE06, without phonons or spin–orbit coupling", "program": "dft", "known_error": "In our tests HSE06 closed several narrow gaps, of up to 0.3 eV, and an optical one of 0.75 eV. A zero can also be false where the real crystal has a lower symmetry."}, "notes": ["The run keeps the crystal's symmetry, so it could miss a gap that needs orbitals or charges to order.", "The remaining notes are on the crystal's structure and ground state.", "r²SCAN puts the magnetic metals Cr, Fe and Co too low in energy beside many of their compounds, so one that has been made can seem unstable, most of all where that element is among its competing phases.", "A non-collinear magnetic order, of which none was calculated, may be lower.", "r²SCAN can give a metal moments that are too large, or that the real one lacks, and can choose the wrong order.", "r²SCAN's large moments on Cr made several metals' volumes over 5% too large in our tests."], "caution": "The crystal's structure or ground state is in some doubt; see the notes after the results.", "values": {"band_gap_eV": 0.0}, "structure": {"cell": {"a": 6.166, "c": 3.62}, "sites": [["Cr", "3f", 0.4044, 0, 0], ["Ru", "3g", 0.7417, 0, 0.5], ["P", "1a", 0, 0, 0], ["P", "2d", "1/3", "2/3", 0.5]], "relaxed_in": "r²SCAN", "starting_structure": "a calculated one from the Open Quantum Materials Database"}, "ground_state": {"method": "r²SCAN", "program": "dft", "energy_above_hull_meV_per_atom": 50, "band_gap_eV": 0.0, "magnetic_order": "ferrimagnetic", "kind_of_order_is_decided_in_this_method": false}, "notes_on_the_results": {"notes": ["Neither spin has a gap at the Fermi level in HSE06.", "The remaining notes are on the crystal's structure and ground state.", "The crystal lies 50 meV per atom above another structure of this formula, one built by analogy with a form of MoRuP, in space group Pnma.", "The magnetic order is undecided, since the lowest states are too close to rank with confidence.", "In its magnetic order, a distortion strains the crystal by up to 0.5% and shifts atoms by up to 0.05 Å, which is averaged out in the structure that is given."]}, "run_times": {"this_property": ["HSE06 single point with band energies (9 atoms, 150 k-points, bands at 11 k-points, spin-polarised): 2.0 min on 16 vCPUs (Intel Xeon).", "HSE06 single point (9 atoms, 150 k-points, spin-polarised): 82 s on 16 vCPUs (Intel Xeon).", "Together these used 55 vCPU-minutes."]}}